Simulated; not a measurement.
{"formula": "CaCoIn5", "space_group": "P4/mmm", "property": "plasma frequency and Fermi velocity", "method": {"name": "r²SCAN", "program": "The DFT code and BoltzTraP2 26.3.1", "known_error": "In our tests on 28 metals, its plasma frequencies missed the measured ones by 13% in the median and were mostly too high, most of all in the magnets Fe and FeSn, at 1.7 and 2.6 times the measured."}, "notes": ["BoltzTraP2 interpolated the bands from 432 irreducible k-points. The sums over the Fermi surface are at 300 K, without spin–orbit coupling. The plasma frequency is Drude's, unscreened. All electrons are taken to have one mean free path λ, which isn't calculated. Correlations that make electrons heavier are left out.", "These are the figures of the magnetic order that is given, and can change much with that order.", "The remaining notes are on the crystal's structure and ground state.", "r²SCAN puts the magnetic metals Cr, Fe and Co too low in energy beside many of their compounds, so one that has been made can seem unstable, most of all where that element is among its competing phases."], "caution": "The crystal's structure or ground state is in some doubt; see the notes after the results.", "values": {"plasma_frequency_eV": 3.29, "rms_fermi_velocity_1e5_m_per_s": 5.35, "resistivity_times_mean_free_path_1e-16_ohm_m2": 26.2, "lowest_plasma_frequency_eV": 3.22, "highest_plasma_frequency_eV": 3.33, "resistivity_times_mean_free_path_along_best_axis_1e-16_ohm_m2": 25.9, "resistivity_times_mean_free_path_along_worst_axis_1e-16_ohm_m2": 26.7}, "structure": {"cell": {"a": 4.585, "c": 7.514}, "sites": [["Ca", "1a", 0, 0, 0], ["Co", "1b", 0, 0, 0.5], ["In", "1c", 0.5, 0.5, 0], ["In", "4i", 0, 0.5, 0.3067]], "relaxed_in": "r²SCAN", "starting_structure": "a calculated one from the Alexandria database"}, "ground_state": {"method": "r²SCAN", "program": "dft", "energy_above_hull_meV_per_atom": 31, "magnetic_order": "antiferromagnetic"}, "notes_on_the_results": {"notes": ["The plasma frequency is 3.33 eV in the ab plane and 3.22 along c, with a root mean square of 3.29. On their own k-mesh, these sums have 0.33 states per eV and atom at the Fermi level.", "The resistivity times λ is 25.9 × 10⁻¹⁶ Ω m² in the ab plane and 26.7 along c, with a harmonic mean of 26.2.", "The remaining notes are on the crystal's structure and ground state.", "Only some starts reach its moments, and DFT often gives such a metal moments that the real one lacks, so this one's may not be real."]}, "run_times": {"this_property": ["r²SCAN single point with band energies, 7 runs (14 atoms, 288 k-points, spin-polarised): from 27 s (bands at 36 k-points) to 61 s (bands at 320 k-points) on 16 vCPUs, summing to 5.5 min.", "BoltzTraP2, band interpolation and Boltzmann transport, 4 runs (14 atoms, 16 bands): from 4 s (36 irreducible k-points) to 8 s (432 irreducible k-points) on 4 vCPUs (AMD EPYC), summing to 24 s.", "Together these used 89 vCPU-minutes."]}}